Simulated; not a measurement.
{"formula": "Mg4P6N12S", "space_group": "I-43m", "property": "orbital make-up of the electronic states", "method": {"name": "r²SCAN, with Löwdin's projections of the states", "program": "our DFT code", "known_error": "In our tests on 61 crystals, our DFT code and VASP agreed within 0.05 eV on a centre and 1 point on a share nine times in ten, but another choice of orbitals often changes a share by 10 to 60% of itself, and typically moves a centre by 0.1 eV, or by 0.3 for an early metal's d and 0.7 for a metal's p."}, "notes": ["Our DFT code projects the states on free atoms' orbitals, made orthogonal by Löwdin's method, and our own script averages over energy, so counts and shares are approximate.", "A shell's centre is the mean energy of the middle 80% of its filled states, over all its element's atoms, and its marks are the means around their 10% and 90% points. Its count includes its share of the bonds, so a formally empty shell has one too.", "What a shell has below the lowest energy that is counted, as in the 2s bands of N, O and F, is left out, so its count can be short.", "Energies are from the valence-band top, and states are counted down to −12 eV. A shell may have gaps between its marks, so its centre is a mean and needn't be a level. Weight in a distant band can pull a mark far out, and the centre too.", "The shares of the highest filled and the lowest empty state are means over any states that are degenerate with them. Those within 0.3 eV can differ, since a flatter band nearby can outweigh that state.", "The remaining notes are on the crystal's structure and ground state.", "The gap in r²SCAN is typically 20 to 30% too narrow, by our tests."], "caution": "Some of these results are doubtful; see the notes after them.", "structure": {"cell": {"a": 8.285}, "sites": [["Mg", "8c", 0.1712, 0.1712, 0.1712], ["P", "12d", 0.25, 0.5, 0], ["N", "24g", 0.1427, 0.1427, 0.4173], ["S", "2a", 0, 0, 0]], "relaxed_in": "r²SCAN", "starting_structure": "a measured one from the Crystallography Open Database"}, "values": {"filled_shells": {"P 3p": {"electrons_per_atom": 1.4, "centre_eV": -6.48, "lower_mark_eV": -9.6, "upper_mark_eV": -2.5}, "N 2p": {"electrons_per_atom": 4.5, "centre_eV": -3.1, "lower_mark_eV": -8.0, "upper_mark_eV": -0.4}, "S 3p": {"electrons_per_atom": 5.5, "centre_eV": -1.16, "lower_mark_eV": -2.3, "upper_mark_eV": -0.7}}, "shares_within_0.3_eV_of_the_valence_band_top_percent": {"N 2p": 93, "S 3p": 2, "P 3p": 1, "the rest": 4}, "shares_within_0.3_eV_of_the_conduction_band_bottom_percent": {"N 2p": 4, "the rest": 96}, "shares_of_the_highest_filled_state_percent": {"N 2p": 97, "the rest": 3}, "shares_of_the_lowest_empty_state_percent": {"N 2p": 2, "the rest": 98}}, "ground_state": {"method": "r²SCAN", "program": "our DFT code", "energy_above_hull_meV_per_atom": 0, "magnetic_order": "none"}, "notes_on_the_results": {"notes": ["The rest of the states lies in shells that aren't named, such as most elements' outer s, or in no orbital, as between the atoms. At the conduction-band bottom it is so large that the named shells are a poor description. Most metals' empty p shells aren't projected on, so their neighbours' counts and shares take in part of that weight."]}, "run_times": {"this_property": ["Our DFT code, r²SCAN single point with density of states (23 atoms, 5×5×5 k-mesh, 10×10×10 k-mesh for the density of states): 19 s on 16 vCPUs (AMD EPYC)."]}}